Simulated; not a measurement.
{"formula": "Bi3AuO6", "space_group": "P2/m", "property": "electric field gradients and quadrupole couplings", "method": {"name": "r²SCAN", "program": "dft", "known_error": "These runs use's own PAW data, which differ from the ground state's."}, "notes": ["Spin–orbit coupling is left out, which can move the gradients at and beside Bi and Au. In our tests it moved some heavy elements' by next to nothing, and Bi's in Bi₂Se₃ by over half.", "The remaining notes are on the crystal's structure and ground state.", "In our tests on compounds of Rh, Ir, Pd, Pt or Au with oxygen or a halogen, the gap in r²SCAN was typically 30 to 50% narrower than HSE06's, which may itself be too wide."], "caution": "Some of these results are doubtful; see the notes after them.", "structure": {"cell": {"a": 3.981, "b": 5.66, "c": 6.98, "beta": 100.2}, "sites": [["Bi", "1a", 0, 0, 0], ["Bi", "2n", 0.3904, 0.5, 0.7389], ["Au", "1c", 0, 0, 0.5], ["O", "2j", 0.5, 0.2674, 0], ["O", "4o", 0.0679, 0.2424, 0.3016]], "relaxed_in": "r²SCAN", "starting_structure": "a calculated one, made by putting other elements into a structure from the Materials Project or the Crystallography Open Database and relaxing it with the learned potential PET-OMat"}, "values": {"sites": {"Bi1": {"Vzz_1e21_V_per_m2": -14.9, "asymmetry": 0.67, "Vzz_axis": "along c", "isotope": "209Bi", "quadrupole_coupling_size_MHz": 152, "highest_NQR_line_MHz": 24.3}, "Bi2": {"Vzz_1e21_V_per_m2": -27.3, "asymmetry": 0.27, "Vzz_axis": "at 41° to its shortest bond (to O)", "isotope": "209Bi", "quadrupole_coupling_size_MHz": 278, "highest_NQR_line_MHz": 46.1}, "Au": {"Vzz_1e21_V_per_m2": 18.6, "asymmetry": 0.3, "isotope": "197Au", "quadrupole_coupling_size_MHz": 246, "highest_NQR_line_MHz": 125}, "O1": {"Vzz_1e21_V_per_m2": 2.74, "asymmetry": 0.81, "isotope": "17O", "quadrupole_coupling_size_MHz": 1.7, "highest_NQR_line_MHz": 0.463}, "O2": {"Vzz_1e21_V_per_m2": 11.1, "asymmetry": 0.36, "isotope": "17O", "quadrupole_coupling_size_MHz": 6.84, "highest_NQR_line_MHz": 2.0}}}, "ground_state": {"method": "r²SCAN", "program": "dft", "energy_above_hull_meV_per_atom": 24, "magnetic_order": "none"}, "notes_on_the_results": {"notes": ["The gradients are for atoms at rest. Vzz is the tensor's principal value of largest size. A coupling is the size of eQVzz/h, for the isotope's tabulated quadrupole moment Q (Stone, IAEA, INDC(NDS)-0833, 2021, and for Bi arXiv:2503.19488). A site's number counts its element's sites in the structure's order.", "By Löwdin's projections in the DFT code, Bi1's p orbital along the axis of Vzz holds 0.54 electrons, and the two across it 0.51 each on average; Bi2's p orbital along the axis of Vzz holds 0.63 electrons, and the two across it 0.53 each on average. These counts move charge from anions to cations, so they compare only between sites with like neighbours, and to about 0.03 electron. In our tests an imbalance of under 0.2 electron followed the gradient poorly.", "The gradient at Au is less sure than the known error says. Those of linear gold(I) were 11 to 38% too small, and those of square-planar gold(III) up to 1.9 mm/s off, most of all where the measured one is near zero.", "Where the asymmetry is near 1, Vzz's sign and axis say little.", "The remaining notes are on the crystal's structure and ground state.", "The crystal's relaxation began in space group P-1 with 10 atoms in the primitive cell, and ended within 0.03 Å of the higher symmetry of space group P2/m."]}, "run_times": {"this_property": ["r²SCAN single point with electric field gradients (10 atoms, 288 k-points): 56 s on 4 vCPUs (Intel Xeon).", "r²SCAN single point (10 atoms, 288 k-points): 10 s on 16 vCPUs (AMD EPYC).", "Together these used 6.4 vCPU-minutes."]}}